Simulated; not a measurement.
{"formula": "Ta4Nb3Fe", "space_group": "P4/mmm", "property": "plasma frequency and Fermi velocity", "method": {"name": "r²SCAN", "program": "The DFT code and BoltzTraP2 26.3.1", "known_error": "In our tests on 28 metals, its plasma frequencies missed the measured ones by 13% in the median and were mostly too high, most of all in the magnets Fe and FeSn, at 1.7 and 2.6 times the measured."}, "notes": ["BoltzTraP2 interpolated the bands from 360 irreducible k-points. The sums over the Fermi surface are at 300 K, without spin–orbit coupling. The plasma frequency is Drude's, unscreened. All electrons are taken to have one mean free path λ, which isn't calculated. Correlations that make electrons heavier are left out.", "These are the figures of the magnetic order that is given, and can change much with that order.", "The remaining notes are on the crystal's structure and ground state.", "r²SCAN puts the magnetic metals Cr, Fe and Co too low in energy beside many of their compounds, so one that has been made can seem unstable, most of all where that element is among its competing phases.", "r²SCAN can give a metal moments that are too large, or that the real one lacks, and can choose the wrong order."], "caution": "The crystal's structure or ground state is in some doubt; see the notes after the results.", "structure": {"cell": {"a": 3.242, "c": 13.051}, "sites": [["Ta", "2g", 0, 0, 0.1307], ["Ta", "2g", 0, 0, 0.3864], ["Nb", "1c", 0.5, 0.5, 0], ["Nb", "2h", 0.5, 0.5, 0.2568], ["Fe", "1d", 0.5, 0.5, 0.5]], "relaxed_in": "r²SCAN", "starting_structure": "a calculated one from the Alexandria database"}, "values": {"plasma_frequency_eV": 6.27, "rms_fermi_velocity_1e5_m_per_s": 4.98, "resistivity_times_mean_free_path_1e-16_ohm_m2": 6.64, "lowest_plasma_frequency_eV": 4.4, "highest_plasma_frequency_eV": 7.02, "resistivity_times_mean_free_path_along_best_axis_1e-16_ohm_m2": 5.3, "resistivity_times_mean_free_path_along_worst_axis_1e-16_ohm_m2": 13.5, "spin_polarisation_of_current_percent": -12}, "ground_state": {"method": "r²SCAN", "program": "dft", "energy_above_hull_meV_per_atom": 41, "magnetic_order": "ferromagnetic", "kind_of_order_is_decided_in_this_method": false}, "notes_on_the_results": {"notes": ["The plasma frequency is 7.02 eV in the ab plane and 4.40 along c, with a root mean square of 6.27.", "The resistivity times λ is 5.30 × 10⁻¹⁶ Ω m² in the ab plane and 13.5 along c, with a harmonic mean of 6.64.", "The mean plasma frequency is 4.16 eV for the majority spin and 4.69 eV for the minority spin, which add in squares. In these sums the two spins have 0.52 and 0.52 states per eV and atom, with root-mean-square velocities of 4.69 and 5.25 × 10⁵ m/s. With one relaxation time, the current's spin polarisation is 12%, in favour of the minority spin.", "The remaining notes are on the crystal's structure and ground state.", "The magnetic order is undecided, since the lowest states are too close to rank with confidence."]}, "run_times": {"this_property": ["r²SCAN single point with band energies, 5 runs (8 atoms, 676 k-points, spin-polarised): from 17 s (bands at 70 k-points) to 26 s (bands at 320 k-points) on 16 vCPUs (AMD EPYC), summing to 99 s.", "BoltzTraP2, band interpolation and Boltzmann transport, 3 runs (8 atoms, 22 bands): from 10 s (360 irreducible k-points) to 13 s (70 irreducible k-points) on 4 vCPUs (AMD EPYC), summing to 34 s.", "Together these used 29 vCPU-minutes."]}}